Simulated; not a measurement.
{"formula": "Tl2SrVCl6", "space_group": "R-3", "property": "Bader charges", "method": {"name": "r²SCAN+U+rVV10 (U = 1 eV on V), with Bader's analysis of the density", "program": "our DFT code", "known_error": "In our tests on over 100 crystals, our DFT code's and VASP's mean charges of an element differed by 0.01 e in the median, and by about 0.3 e at most, in perchlorates, where our DFT code's match a calculation with all the electrons."}, "notes": ["A Bader charge is not an oxidation state: in a salt it's usually smaller, and in an alloy it also counts how the atoms share the space.", "Our own script averages the atoms' charges, and gives any maximum of the density on a bond between two like atoms of a non-metal or metalloid to those atoms.", "The values leave out spin–orbit coupling.", "The remaining notes are on the crystal's structure and ground state.", "In our tests on five chlorides and bromides, the gap in r²SCAN with a U was up to 1.5 eV too narrow.", "With spin–orbit coupling a gap in r²SCAN+U+rVV10 is usually too narrow, so it needn't be nearer the real one than the gap without.", "r²SCAN+U+rVV10 can choose the wrong magnetic order, or give one to a crystal that really has none."], "values": {"mean_charges_e": {"Tl": 0.77, "Sr": 1.62, "V": 1.46, "Cl": -0.77}, "mean_basin_volumes_Å3": {"Tl": 32.6, "Sr": 18.3, "V": 11.2, "Cl": 30.8}}, "structure": {"cell": {"a": 7.509, "c": 17.165}, "sites": [["Tl", "6c", 0, 0, 0.2643], ["Sr", "3a", 0, 0, 0], ["V", "3b", 0, 0, 0.5], ["Cl", "18f", 0.0317, 0.4386, 0.2492]], "relaxed_in": "r²SCAN+U+rVV10 (U = 1 eV on V)", "starting_structure": "a calculated one from the Alexandria database"}, "ground_state": {"method": "r²SCAN+U+rVV10", "program": "our DFT code", "energy_above_hull_meV_per_atom": 46, "magnetic_order": "antiferromagnetic"}, "notes_on_the_results": {"notes": ["The remaining notes are on the crystal's structure and ground state.", "The spins lie 7.2 Å or more apart and hardly couple, so they would be paramagnetic at all but the lowest temperatures."]}, "run_times": {"this_property": ["Our DFT code, r²SCAN+U+rVV10 single point with Bader charges (20 atoms, 108 k-points, spin-polarised): 2.0 min on 16 vCPUs (Intel Xeon)."]}}